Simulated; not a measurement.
{"formula": "La2Rh3AgGe4", "space_group": "P-4m2", "property": "Bader charges", "method": {"name": "r²SCAN, with Bader's analysis of the density", "program": "our DFT code", "known_error": "In our tests on over 100 crystals, our DFT code's and VASP's mean charges of an element differed by 0.01 e in the median, and by about 0.3 e at most, in perchlorates, where our DFT code's match a calculation with all the electrons."}, "notes": ["Sites are numbered by element in the order of the structure's list, and are given only where an element's atoms differ by 0.05 e or more.", "A Bader charge is not an oxidation state: in a salt it's usually smaller, and in an alloy it also counts how the atoms share the space.", "Our own script averages the atoms' charges, and gives any maximum of the density on a bond between two like atoms of a non-metal or metalloid to those atoms.", "Electrons between the atoms, as in an electride, count as an atom's unless the density has a maximum there."], "values": {"mean_charges_e": {"La": 1.59, "Rh": -0.85, "Ag": -0.3, "Ge": -0.08}, "charges_of_unlike_sites_e": {"Rh1": -0.66, "Rh2": -0.94, "Ge1": 0.01, "Ge2": 0.01, "Ge3": -0.18}, "mean_basin_volumes_Å3": {"La": 21.3, "Rh": 20.4, "Ag": 18.9, "Ge": 17.3}}, "structure": {"cell": {"a": 4.362, "c": 10.1}, "sites": [["La", "2g", 0, 0.5, 0.2593], ["Rh", "1a", 0, 0, 0], ["Rh", "2g", 0, 0.5, 0.6201], ["Ag", "1b", 0.5, 0.5, 0], ["Ge", "1c", 0.5, 0.5, 0.5], ["Ge", "1d", 0, 0, 0.5], ["Ge", "2g", 0, 0.5, 0.8623]], "relaxed_in": "r²SCAN", "starting_structure": "a calculated one from the Alexandria database"}, "ground_state": {"method": "r²SCAN", "program": "our DFT code", "energy_above_hull_meV_per_atom": 70, "magnetic_order": "none"}, "run_times": {"this_property": ["Our DFT code, r²SCAN single point with Bader charges (10 atoms, 486 k-points): 85 s on 4 vCPUs (Intel Xeon)."]}}